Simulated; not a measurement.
{"material": "amorphous SiO₂/largely crystalline HfO₂ with an oxide layer of 50% Ta and 50% Y, at 3.6×10¹⁴ cations/cm²", "family": "thinner and thicker dipole layers between amorphous silica and largely crystalline hafnia", "design": {"dopant": "Y", "codopant": "Ta", "share": 50, "cations": 4}, "added_cations_1e14_per_cm2": {"Ta": 1.81, "Y": 1.81}, "method": "Learned potentials made this structure. NEP89 quenched the two films, and PET-MAD relaxed them, and then, with every mass set to 25 u, melted the middle of the stack at 5000 K, held it at 3200 K for 4.5 ps, cooled it to 1400 K in 9 ps and then to 100 K, and relaxed it. r²SCAN at 500 eV (PAW, Γ point, dipole correction) then relaxed it for up to 12 steps, towards 0.12 eV/Å. Atoms tagged 0 stayed where the potentials put them, and those tagged 2 moved as one body. The undoped stacks' and crystalline oxides' values were calculated beforehand in the DFT code, with the same PAW files. A threshold shift is the vacuum step of a blank, which is the same stack with a layer of HfO₂, less this stack's. The blank's layer has as many cations as this one. What HSE06 adds to the blank is taken from a blank with eight. No cell was tested for whether bonds still join the silica to the hafnia.", "check_against_measurements": "At this dose the method failed its check. With La, Al and Y, mean shifts from the blank were 0.165 V off, where predicting no shift gives 0.166, though the three came out in the measured order. From the stack with no layer, which wasn't the check's zero, they were 0.05 V off. The measured values were interpolated or scaled from other doses, and the other elements and quantities are unchecked at this one. Measured with Ta alone, in other stacks: about +0.1 V from a cap of unknown dose (Sato et al., VLSI Symposium 2008). Measured with Y alone, in other stacks: −0.14 V for 0.1 nm of its oxide, and −0.22 V for 0.7 nm (Zheng et al., IEEE Transactions on Electron Devices, 2022).", "limits": "There is no silicon channel, gate metal or fixed charge, and the layer was put at the interface by hand. The potentials have no explicit long-range electrostatics. PET-MAD's energies favour large dipoles more than r²SCAN's do, so it probably exaggerates differences between layers. The slab's free faces can set its gap. The melt's height is fixed by an assumed volume for each oxide, which the added thickness mostly repeats.", "note": "This is one small glass. Its step scatters from glass to glass by 0.6 to 1.2 V, depending on the layer, so only the mean of many is a prediction. A state's shares are as the DFT code divides it among the atoms, and another division would give other shares.", "zero_of_the_shifts": "The blank only adds HfO₂ to HfO₂, which should shift nothing, yet its vacuum step lies 0.21 ± 0.05 V from that of the stack with no layer, for an unknown cause. So the zero of these shifts is unsure by about that much, and those from the blank were mostly more negative than the measured ones. This layer's mean shift is negative from the blank and positive from the stack with no layer, so the calculation doesn't show which way it moves a threshold.", "threshold_shift_of_all_cells_V": {"mean": -0.13, "standard_error": 0.082, "cells": 127, "mean_from_the_stack_with_no_layer": 0.084}, "r2SCAN": {"vacuum_step_hafnia_less_silica_eV": -1.157, "slab_gap_eV": 3.996, "highest_filled_state_shares": {"Si": 0.0, "O": 0.95, "Hf": 0.04, "Ta": 0.0, "Y": 0.0}, "lowest_empty_state_shares": {"Si": 0.02, "O": 0.35, "Hf": 0.04, "Ta": 0.58, "Y": 0.01}, "threshold_shift_V": 0.555, "largest_force_left_eV_per_angstrom": 0.061, "dopants": {"Ta": {"effective_coordination_number": 4.81, "oxygen_bond_angstrom": 1.925, "share_of_its_oxygens_on_Si": 0.4, "share_of_its_oxygens_on_Hf": 0.6}, "Y": {"effective_coordination_number": 4.39, "oxygen_bond_angstrom": 2.222, "share_of_its_oxygens_on_Si": 0.33, "share_of_its_oxygens_on_Hf": 0.89}}, "Si_O_Si_bridges": 43, "oxygens_on_one_Si": 10, "O_O_bonds": 0}, "structure_from_the_learned_potentials": {"cell_angstrom": [10.5, 10.5, 28.0], "elements": "Si Si O O O O O Si O O Si O O O Si O O O Si O O Si Si O O O O Si O O O O Si O Si O Si O Si O O O O O Si O Si Si Si O O Si Si O O O O O O Si O O O O O Si O Si Si O Si O O O O Hf O Hf Hf Hf O O O O O O Hf Hf Hf O O O Hf Hf Hf O O O O O Hf O O O O Hf Hf O O Hf O Hf O O O Hf Hf O O O Hf Hf O O Hf O Hf Hf O Hf O Hf O O O O O O O O O O O O Ta O O O O O O Y O Y Ta O", "tags": "000111010100000011001001000110110001111011011111100000000101101100010110222122122112112112122112112122221111222212121212121111222122111111112222111111111111", "positions_angstrom": [[7.484, 8.54, 6.178], [7.099, 0.85, 6.166], [1.597, 6.34, 5.835], [5.596, 0.518, 12.014], [5.461, 4.404, 12.142], [8.295, 0.427, 11.484], [4.735, 9.194, 8.844], [8.539, 2.279, 14.676], [6.748, 2.186, 5.3], [0.546, 0.034, 11.148], [2.865, 2.581, 6.303], [6.34, 3.605, 7.41], [8.898, 7.745, 6.224], [1.711, 3.65, 5.866], [1.023, 4.974, 6.477], [5.766, 0.5, 7.066], [2.981, 5.265, 12.308], [0.332, 5.086, 12.52], [5.43, 6.338, 5.941], [4.28, 2.982, 5.662], [6.778, 2.536, 10.877], [6.027, 9.98, 8.316], [9.657, 0.68, 7.996], [9.982, 2.78, 11.439], [5.428, 6.012, 7.556], [2.886, 7.628, 7.792], [1.308, 4.886, 8.079], [4.327, 4.945, 13.144], [1.338, 6.325, 10.455], [9.919, 5.189, 6.285], [6.6, 0.289, 9.562], [1.248, 2.839, 13.47], [6.574, 5.019, 8.193], [10.076, 2.051, 8.791], [5.82, 3.424, 5.869], [1.617, 3.21, 10.046], [6.817, 0.936, 11.007], [4.073, 3.821, 14.3], [1.56, 6.046, 12.062], [6.456, 7.503, 5.511], [2.898, 1.025, 10.216], [9.929, 4.636, 9.664], [7.07, 8.876, 7.726], [9.038, 0.812, 14.164], [5.696, 3.722, 10.712], [6.386, 4.834, 9.764], [10.458, 3.537, 12.798], [2.141, 10.316, 10.989], [9.526, 9.977, 10.802], [3.097, 2.569, 7.902], [2.08, 8.963, 5.706], [1.762, 10.338, 6.536], [2.645, 7.499, 6.187], [8.332, 1.097, 7.186], [2.472, 10.2, 7.98], [7.482, 9.965, 5.366], [10.321, 6.966, 8.236], [2.499, 8.933, 10.196], [4.007, 6.961, 5.498], [0.499, 5.782, 9.18], [6.944, 2.479, 14.421], [2.395, 1.121, 5.782], [9.422, 10.07, 9.172], [4.292, 3.214, 10.104], [0.201, 0.15, 6.866], [9.241, 6.435, 7.114], [7.943, 5.784, 7.806], [10.493, 3.126, 9.937], [3.154, 8.936, 8.714], [9.245, 8.639, 11.622], [2.968, 2.497, 9.521], [5.884, 4.93, 5.213], [5.583, 4.185, 20.77], [5.585, 7.685, 20.764], [8.11, 0.692, 20.964], [0.163, 5.406, 17.246], [8.107, 7.69, 20.961], [4.326, 0.685, 22.347], [5.643, 7.707, 14.925], [9.576, 4.187, 22.359], [2.856, 7.682, 20.954], [1.588, 9.502, 19.203], [6.035, 1.295, 16.718], [0.336, 0.698, 20.766], [7.153, 2.397, 19.099], [4.951, 6.234, 13.901], [4.328, 4.183, 22.353], [2.317, 2.842, 15.119], [10.148, 0.249, 15.943], [5.616, 2.437, 22.727], [6.155, 9.296, 13.792], [0.332, 4.185, 20.776], [9.576, 7.688, 22.348], [5.129, 7.379, 18.733], [7.989, 8.076, 17.121], [3.177, 2.431, 22.782], [5.934, 7.591, 16.906], [6.188, 4.096, 16.623], [0.368, 9.44, 22.71], [1.344, 6.831, 16.084], [1.744, 9.436, 21.243], [0.334, 7.684, 20.766], [2.86, 0.688, 20.957], [3.177, 9.433, 22.768], [3.389, 7.818, 18.03], [5.567, 0.762, 18.618], [2.987, 3.895, 18.256], [1.604, 7.334, 13.023], [8.426, 5.943, 22.781], [9.58, 0.689, 22.351], [5.587, 0.695, 20.768], [1.74, 2.435, 21.256], [4.209, 1.282, 14.522], [5.616, 9.436, 22.715], [1.729, 2.444, 18.98], [6.992, 5.938, 21.253], [6.105, 4.191, 18.637], [8.108, 4.188, 20.973], [8.465, 9.767, 16.472], [3.178, 5.938, 22.779], [1.466, 7.893, 18.078], [6.995, 9.44, 21.251], [9.254, 3.505, 13.889], [9.21, 4.368, 17.888], [1.707, 8.254, 14.788], [7.704, 7.588, 15.127], [4.325, 7.682, 22.343], [1.74, 5.932, 21.255], [8.429, 9.439, 22.779], [1.913, 0.581, 17.998], [0.367, 5.94, 22.727], [6.992, 2.439, 21.258], [4.593, 2.767, 18.893], [6.806, 6.056, 19.094], [4.377, 5.389, 18.504], [3.843, 0.175, 18.089], [3.728, 2.915, 16.622], [1.498, 5.732, 18.719], [1.392, 9.374, 16.661], [9.088, 2.145, 16.212], [8.428, 2.438, 22.787], [5.616, 5.937, 22.719], [0.368, 2.435, 22.73], [2.857, 4.184, 20.97], [5.487, 2.68, 15.641], [6.492, 9.323, 18.891], [0.004, 9.218, 14.508], [10.337, 0.634, 17.92], [2.87, 10.202, 12.46], [1.511, 4.061, 16.515], [9.757, 7.268, 17.634], [8.496, 9.219, 13.569], [3.796, 8.842, 14.631], [9.349, 2.384, 18.563], [4.494, 10.336, 13.438], [1.538, 1.251, 15.97]]}, "structure_after_r2SCAN": {"cell_angstrom": [10.5, 10.5, 28.0], "elements": "Si Si O O O O O Si O O Si O O O Si O O O Si O O Si Si O O O O Si O O O O Si O Si O Si O Si O O O O O Si O Si Si Si O O Si Si O O O O O O Si O O O O O Si O Si Si O Si O O O O Hf O Hf Hf Hf O O O O O O Hf Hf Hf O O O Hf Hf Hf O O O O O Hf O O O O Hf Hf O O Hf O Hf O O O Hf Hf O O O Hf Hf O O Hf O Hf Hf O Hf O Hf O O O O O O O O O O O O Ta O O O O O O Y O Y Ta O", "tags": "000111010100000011001001000110110001111011011111100000000101101100010110222122122112112112122112112122221111222212121212121111222122111111112222111111111111", "positions_angstrom": [[7.484, 8.54, 6.178], [7.099, 0.85, 6.166], [1.597, 6.34, 5.835], [5.625, 0.496, 11.983], [5.52, 4.371, 12.122], [8.324, 0.392, 11.453], [4.735, 9.194, 8.844], [8.596, 2.185, 14.613], [6.748, 2.186, 5.3], [0.568, 0.04, 11.121], [2.865, 2.581, 6.303], [6.34, 3.605, 7.41], [8.898, 7.745, 6.224], [1.711, 3.65, 5.866], [1.023, 4.974, 6.477], [5.766, 0.5, 7.066], [3.023, 5.192, 12.239], [0.379, 5.049, 12.514], [5.43, 6.338, 5.941], [4.28, 2.982, 5.662], [6.825, 2.514, 10.843], [6.027, 9.98, 8.316], [9.657, 0.68, 7.996], [9.999, 2.76, 11.419], [5.428, 6.012, 7.556], [2.886, 7.628, 7.792], [1.308, 4.886, 8.079], [4.356, 4.888, 13.098], [1.361, 6.301, 10.434], [9.919, 5.189, 6.285], [6.624, 0.276, 9.548], [1.333, 2.78, 13.381], [6.574, 5.019, 8.193], [10.076, 2.051, 8.791], [5.82, 3.424, 5.869], [1.635, 3.208, 10.037], [6.852, 0.916, 10.994], [4.121, 3.743, 14.228], [1.61, 5.993, 12.028], [6.456, 7.503, 5.511], [2.919, 1.018, 10.208], [9.934, 4.63, 9.661], [7.07, 8.876, 7.726], [9.089, 0.72, 14.091], [5.736, 3.693, 10.693], [6.401, 4.83, 9.759], [10.523, 3.49, 12.773], [2.16, 10.31, 10.981], [9.559, 9.96, 10.776], [3.097, 2.569, 7.902], [2.08, 8.963, 5.706], [1.762, 10.338, 6.536], [2.645, 7.499, 6.187], [8.332, 1.097, 7.186], [2.472, 10.2, 7.98], [7.482, 9.965, 5.366], [10.321, 6.966, 8.236], [2.504, 8.923, 10.192], [4.007, 6.961, 5.498], [0.496, 5.777, 9.176], [7.01, 2.409, 14.318], [2.395, 1.121, 5.782], [9.442, 10.052, 9.149], [4.328, 3.188, 10.09], [0.201, 0.15, 6.866], [9.241, 6.435, 7.114], [7.943, 5.784, 7.806], [10.51, 3.123, 9.928], [3.154, 8.936, 8.714], [9.304, 8.6, 11.562], [2.987, 2.492, 9.521], [5.884, 4.93, 5.213], [5.638, 4.112, 20.65], [5.64, 7.613, 20.643], [8.165, 0.619, 20.844], [0.22, 5.315, 17.166], [8.162, 7.617, 20.841], [4.381, 0.612, 22.227], [5.68, 7.652, 14.858], [9.631, 4.115, 22.239], [2.911, 7.61, 20.834], [1.675, 9.431, 19.093], [6.113, 1.221, 16.609], [0.391, 0.626, 20.646], [7.222, 2.318, 18.984], [4.936, 6.186, 13.864], [4.383, 4.111, 22.232], [2.379, 2.758, 15.048], [10.21, 0.161, 15.861], [5.671, 2.365, 22.607], [6.199, 9.23, 13.728], [0.387, 4.113, 20.656], [9.631, 7.616, 22.228], [5.151, 7.285, 18.628], [8.029, 7.976, 17.054], [3.232, 2.358, 22.662], [5.95, 7.593, 16.826], [6.253, 4.033, 16.51], [0.423, 9.367, 22.59], [1.386, 6.731, 15.983], [1.8, 9.363, 21.123], [0.389, 7.612, 20.645], [2.915, 0.616, 20.836], [3.232, 9.361, 22.648], [3.406, 7.689, 17.931], [5.642, 0.683, 18.504], [3.06, 3.819, 18.166], [1.691, 7.288, 12.967], [8.482, 5.871, 22.66], [9.635, 0.617, 22.23], [5.642, 0.623, 20.648], [1.796, 2.363, 21.136], [4.263, 1.216, 14.478], [5.671, 9.364, 22.594], [1.81, 2.358, 18.878], [7.047, 5.865, 21.132], [6.192, 4.111, 18.518], [8.163, 4.116, 20.853], [8.552, 9.651, 16.414], [3.233, 5.866, 22.658], [1.484, 7.812, 18.006], [7.05, 9.367, 21.131], [9.344, 3.429, 13.883], [9.27, 4.266, 17.798], [1.767, 8.18, 14.742], [7.738, 7.495, 15.061], [4.38, 7.61, 22.222], [1.795, 5.86, 21.135], [8.484, 9.366, 22.659], [2.006, 0.504, 17.895], [0.422, 5.868, 22.606], [7.047, 2.367, 21.138], [4.674, 2.688, 18.786], [6.87, 5.991, 18.964], [4.452, 5.302, 18.387], [3.938, 0.058, 17.966], [3.796, 2.824, 16.54], [1.548, 5.644, 18.641], [1.459, 9.285, 16.581], [9.127, 2.034, 16.149], [8.484, 2.365, 22.666], [5.671, 5.864, 22.599], [0.423, 2.362, 22.609], [2.912, 4.112, 20.85], [5.553, 2.608, 15.543], [6.597, 9.268, 18.812], [0.06, 9.127, 14.438], [10.43, 0.548, 17.831], [2.889, 10.178, 12.444], [1.577, 3.972, 16.437], [9.809, 7.169, 17.546], [8.557, 9.098, 13.522], [3.852, 8.785, 14.589], [9.436, 2.285, 18.489], [4.534, 10.272, 13.393], [1.604, 1.16, 15.876]]}, "run_times": ["melt and quench of 2 cells with the learned potential PET-MAD, 64 runs (156 atoms): 2,221 to 5,518 s each on 4 vCPUs (AMD EPYC, Intel Xeon).", "r²SCAN relaxation, 127 runs (156 atoms): 96 to 543 s each on 16 vCPUs (AMD EPYC, Intel Xeon).", "HSE06 single point, 4 runs (156 atoms): 345 to 803 s each on 16 vCPUs (AMD EPYC, Intel Xeon)."]}